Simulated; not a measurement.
{"formula": "Hf6Ga2B", "space_group": "P-62m", "property": "relaxed structure and formation energy", "method": {"name": "r²SCAN", "program": "dft", "known_error": "On alloys and other crystals with few anions or none in our tests, it missed measured formation enthalpies by 0.05 eV per atom and volumes by 1.5% on average."}, "notes": ["A learned potential took the relaxation's first steps, and DFT finished it. No distortion of lower symmetry was looked for, except any that an order of spins or orbitals brings, so the crystal may be unstable against one.", "The values with spin–orbit coupling rest on a further run, with no atom moved. All the others leave it out.", "The hull is built from a list of measured and predicted phases of these elements, in the same method. Most of those were relaxed by a learned potential and then loosely by DFT, which in a few left the potential's cell as it was.", "In our tests the cohesive energies of 22 transition metals missed by 0.4 eV per atom on average, and a compound carries its elements' errors in proportion.", "The states at the Fermi level are averaged over about 0.1 eV.", "A label such as Hf1 counts that element's sites, in the structure's order.", "Our list of phases has no other structure of this formula, so none was compared."], "values": {"formation_energy_eV_per_atom": -0.462, "energy_above_hull_meV_per_atom": 27, "cohesive_energy_eV_per_atom": 6.02, "band_gap_eV": 0.0, "states_at_fermi_level_per_eV_per_atom": 0.73, "unenhanced_sommerfeld_coefficient_mJ_per_K2_per_mol_of_atoms": 1.71, "density_g_per_cm3": 12.16, "volume_Å3_per_atom": 18.54, "magnetic_order": "none", "formation_energy_with_spin_orbit_eV_per_atom": -0.465, "band_gap_with_spin_orbit_eV": 0.0, "states_at_fermi_level_with_spin_orbit_per_eV_per_atom": 0.73, "dimensions_of_bonding": 3, "is_polar": false, "nearest_neighbours_Å": {"Hf–B": 2.47, "Hf–Ga": 2.86}, "neighbours": {"Hf1": "2 B at 2.47 Å (89° apart), 2 Ga at 2.92 Å and 10 Hf at 3.06 to 3.45 Å", "Hf2": "4 Ga at 2.86 Å, 1 B at 3.00 Å and 8 Hf (4 at 3.13, 2 at 3.21 and 2 at 3.45 Å)", "Ga": "9 Hf (6 at 2.86 and 3 at 2.92 Å)", "B": "9 Hf (6 at 2.47 and 3 at 3.00 Å)"}, "shortest_distances_of_other_pairs_Å": {"Ga–Ga": 3.45}, "lowest_mixture_of_other_formulas": [{"formula": "Hf2Ga", "space_group": "I4/mcm", "share_of_atoms": 0.667, "formation_energy_eV_per_atom": -0.466, "structure_is_from": "the Materials Project"}, {"formula": "HfB2", "space_group": "P6/mmm", "share_of_atoms": 0.167, "formation_energy_eV_per_atom": -1.07, "structure_is_from": "the Materials Project"}, {"formula": "Hf", "share_of_atoms": 0.167}], "energy_above_that_mixture_meV_per_atom": 27}, "structure": {"cell": {"a": 7.474, "c": 3.449}, "sites": [["Hf", "3f", 0.2362, 0, 0], ["Hf", "3g", 0.5983, 0, 0.5], ["Ga", "2c", "1/3", "2/3", 0], ["B", "1b", 0, 0, 0.5]], "relaxed_in": "r²SCAN", "before_relaxation": {"source": "a calculated one from the Open Quantum Materials Database", "space_group": "P-62m", "cell": {"a": 7.483, "c": 3.476}, "sites": [["Hf", "3f", 0.2367, 0, 0], ["Hf", "3g", 0.6, 0, 0.5], ["Ga", "2c", "1/3", "2/3", 0], ["B", "1b", 0, 0, 0.5]]}}, "notes_on_the_results": {"notes": ["The formation energy is relative to hcp Hf, α-Ga and α-rhombohedral B.", "No lower state came from starting with parallel or opposed spins."]}, "run_times": {"relaxation_and_ground_state": ["The learned potential PET-MAD, first guess at the structure, which DFT may not use (9 atoms): 16 s on 4 vCPUs (AMD EPYC).", "r²SCAN single point, 10 runs (9 atoms): from 33 s (360 k-points, light settings) to 5.4 min (250 k-points, spin-polarised, light settings) on 4 vCPUs (Intel Xeon), summing to 23 min.", "r²SCAN single point, 2 runs (18 atoms, spin-polarised, light settings): 95 s (5×5×5 k-mesh) and 3.2 min (180 k-points) on 16 vCPUs (Intel Xeon).", "r²SCAN relaxation (9 atoms, 275 k-points, 7 steps): 4.8 min on 4 vCPUs (Intel Xeon).", "r²SCAN single point with band energies (9 atoms, 324 k-points, bands at 140 k-points): 27 s on 16 vCPUs (Intel Xeon).", "r²SCAN single point with density of states (9 atoms, 144 k-points, 1,152-point k-mesh for the density of states): 62 s on 4 vCPUs (Intel Xeon).", "r²SCAN+SOC single point with density of states (9 atoms, 144 k-points, 1,152-point k-mesh for the density of states): 2.0 min on 16 vCPUs (Intel Xeon).", "Together these used 3.9 vCPU-hours."]}}